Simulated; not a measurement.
{"material": "amorphous Sb₅₁Ge₁₂Se₃₇", "family": "selector and phase-change alloys", "design": {"base": "Sb", "second": "Se", "second_percent": 37, "third": "Ge", "third_percent": 12, "fourth": null, "fourth_percent": 0}, "nominal_atomic_percent": {"Ge": 12.0, "Sb": 51.0, "Se": 37.0}, "method": "One cell of this glass, which learned potentials quenched from the melt and DFT then relaxed. One cell's values scatter about the glass's. The melts were cooled under a load, which was chosen to bring six trial glasses near their measured densities. So fast a quench leaves more disorder than a real glass has, and the composition may really crystallise or unmix. VASP then calculated the cells in r²SCAN+rVV10 at one k-point, without spin. A cell counts as relaxed if no force is over 0.15 eV/Å. A learned potential proposes how the ions follow a strain or a field, and directions in which it slides are pinned. That can leave one cell's modulus a fifth too high. The moduli are Voigt's averages, an upper bound. Neighbours are counted within 0.4 Å of the sum of their covalent radii but not across four-membered rings, and their means are over the atoms. The mean bond length averages each kind of bond's median. The formation energy is from the elements' crystals and molecules, whose runs had their own cutoff and k-meshes, with no correction. The electrons' responses are plain r²SCAN's. The spectrum is of independent electrons on a finer mesh, with the empty bands raised by HSE06's shift. Tauc's line is fitted where α is 100,000 to 400,000 per cm. The index is at 1550 nm, from that spectrum alone. The index leaves out the defects' absorption, below the Tauc gap or under 0.25 eV in r²SCAN. A nearly gapless cell's index can be a fifth from the others'.", "check_against_measurements": {"summary": "Against measurements on chalcogenide films and glasses, this method's mean error, and its root-mean-square error in a change, were: density 3% low and 4% (32 cases, and 1 with no value); Young's modulus 14% low and 20% (32 cases); index 7% high and 11% (18 cases); dielectric constant κ 4% high and 24% (8 cases, and 2 with no value); Tauc gap 22% low and 29% (27 cases). Over amorphous materials of all sorts, they were 1% high and 2% for 50 bond lengths, and 1% high and 13% for 53 coordination numbers. Between like materials the Tauc gap did no better than predicting no change. There were too few cases to judge dielectric constant κ. No formation energy or thermal conductivity was compared.", "properties": {"density": {"bar": "met", "least_change_taken_as_resolved": "10%"}, "Young's modulus": {"bar": "missed, with an error in a change of 20%, against a bar of 13% and 44% for predicting no change", "least_change_taken_as_resolved": "22%"}, "refractive index": {"bar": "missed, with an error in a change of 11%, against a bar of 3.5% and 22% for predicting no change", "least_change_taken_as_resolved": "13%"}, "mean bond length": {"bar": "missed, with an error in a change of 2.7% among films, against a bar of 2% and 22% for predicting no change", "least_change_taken_as_resolved": "4%"}, "mean coordination number": {"bar": "missed, with an error in a change of 13% (15% among films), against a bar of 10% and 69% for predicting no change", "least_change_taken_as_resolved": "17%"}}, "failed": {"Tauc gap, between like materials": "an error in a change of 29%, against a bar of 9% and 24% for predicting no change"}}, "atoms_in_the_cell": {"Ge": 12, "Sb": 50, "Se": 36}, "density_g_per_cm3": 5.475, "youngs_modulus_gpa": 27.224, "mean_coordination": 2.878, "mean_bond_length_angstrom": 2.698, "formation_energy_ev_per_atom": -0.054, "refractive_index": 4.451, "tauc_gap_ev": 0.64, "bulk_modulus_gpa": 20.113, "shear_modulus_gpa": 10.681, "electronic_dielectric_constant": 16.239, "hse06_gap_between_levels_at_gamma_ev": 0.767, "failures": [], "structure_from_the_learned_potential": {"cubic_cell_side_angstrom": 14.208, "positions_angstrom": {"Ge": [[5.313, 2.838, 5.903], [12.174, 7.849, 6.366], [8.822, 6.764, 12.71], [9.93, 8.772, 6.471], [3.222, 1.777, 6.827], [7.486, 1.735, 9.142], [5.716, 1.199, 1.173], [5.343, 6.619, 10.692], [0.88, 11.655, 13.26], [4.128, 5.632, 4.265], [10.722, 6.969, 0.062], [10.555, 13.919, 3.509]], "Sb": [[7.984, 6.78, 2.886], [11.152, 4.519, 1.096], [10.878, 13.057, 9.83], [4.517, 1.981, 11.749], [9.377, 12.904, 7.266], [6.127, 12.974, 4.137], [4.332, 12.756, 11.074], [2.249, 13.778, 5.668], [4.013, 12.134, 0.736], [1.874, 3.857, 7.857], [0.554, 5.601, 5.128], [9.732, 10.413, 12.712], [9.371, 4.66, 6.824], [11.988, 5.512, 7.688], [13.872, 9.405, 7.69], [0.997, 7.868, 3.413], [1.727, 9.542, 5.694], [8.861, 10.871, 5.209], [4.077, 8.722, 9.438], [13.056, 7.79, 13.262], [3.91, 4.35, 10.002], [11.246, 6.984, 10.068], [9.988, 1.127, 5.813], [10.031, 8.652, 2.067], [7.448, 8.818, 11.671], [9.472, 4.861, 10.979], [13.385, 9.71, 1.256], [13.763, 11.86, 4.195], [14.186, 2.167, 5.361], [14.017, 2.65, 9.492], [4.492, 12.001, 6.366], [12.867, 12.018, 6.924], [7.887, 6.002, 8.914], [5.996, 8.472, 14.148], [13.748, 0.861, 12.968], [0.787, 13.576, 8.112], [2.212, 8.292, 11.677], [1.324, 4.361, 13.264], [9.284, 8.941, 9.027], [10.45, 0.581, 13.64], [13.47, 4.884, 11.339], [2.472, 7.352, 7.462], [6.116, 3.816, 8.28], [8.985, 3.014, 14.001], [8.803, 13.058, 11.878], [8.011, 1.997, 2.31], [2.456, 11.472, 9.219], [0.233, 0.286, 3.15], [4.915, 9.401, 4.896], [6.617, 13.644, 7.97]], "Se": [[1.688, 9.934, 0.502], [7.138, 1.992, 11.5], [9.702, 4.893, 3.224], [2.369, 4.075, 4.04], [7.224, 6.043, 0.213], [4.285, 0.232, 2.914], [1.384, 1.491, 11.205], [6.781, 10.132, 6.745], [11.294, 10.475, 9.897], [0.106, 2.65, 0.543], [12.069, 1.046, 2.261], [5.866, 10.579, 2.833], [0.534, 10.968, 10.982], [3.865, 7.361, 2.744], [6.025, 13.49, 13.959], [11.292, 11.632, 3.398], [12.399, 1.02, 6.789], [8.445, 7.066, 5.702], [12.483, 7.664, 4.038], [4.706, 6.452, 6.438], [5.966, 4.153, 3.987], [6.923, 1.144, 5.649], [2.217, 13.587, 13.632], [4.521, 2.919, 0.059], [6.481, 11.825, 9.963], [1.058, 6.42, 10.207], [11.767, 1.959, 11.7], [0.419, 6.314, 0.552], [4.137, 6.765, 12.869], [4.187, 0.836, 8.821], [9.747, 2.238, 8.687], [8.757, 13.699, 1.908], [12.897, 4.062, 4.164], [4.326, 10.644, 12.722], [8.334, 10.19, 0.768], [12.888, 11.917, 14.097]]}}, "structure_relaxed_by_dft": {"cubic_cell_side_angstrom": 14.379, "positions_angstrom": {"Ge": [[5.373, 2.931, 6.016], [12.315, 8.036, 6.484], [8.948, 6.837, 12.901], [10.041, 8.879, 6.63], [3.265, 1.894, 6.939], [7.558, 1.751, 9.293], [5.863, 1.164, 1.079], [5.46, 6.677, 10.864], [0.923, 11.763, 13.458], [4.135, 5.714, 4.341], [10.862, 7.021, 0.074], [10.651, 14.066, 3.659]], "Sb": [[8.086, 6.899, 2.838], [11.283, 4.548, 1.152], [11.084, 13.113, 9.824], [4.593, 1.911, 11.855], [9.323, 13.062, 7.458], [6.29, 13.163, 4.165], [4.285, 12.786, 11.122], [2.299, 14.038, 5.737], [4.131, 12.298, 0.705], [2.032, 4.049, 8.085], [0.41, 5.716, 5.168], [9.778, 10.506, 12.807], [9.491, 4.852, 6.837], [12.086, 5.688, 7.812], [14.083, 9.594, 7.765], [1.132, 7.918, 3.461], [1.786, 9.635, 5.768], [8.985, 11.025, 5.415], [4.152, 8.77, 9.609], [13.234, 7.854, 13.505], [4.019, 4.373, 10.211], [11.291, 7.076, 10.197], [10.029, 1.144, 6.048], [10.185, 8.732, 2.041], [7.508, 8.869, 11.829], [9.529, 4.925, 11.092], [13.576, 9.789, 1.319], [13.96, 12.078, 4.253], [14.265, 2.161, 5.538], [14.207, 2.826, 9.596], [4.497, 12.178, 6.356], [13.133, 12.232, 7.017], [7.936, 6.044, 8.967], [5.97, 8.496, 14.282], [13.897, 0.811, 12.96], [0.899, 13.758, 8.24], [2.257, 8.423, 11.854], [1.264, 4.368, 13.392], [9.395, 9.125, 9.202], [10.713, 0.482, 13.704], [13.647, 5.035, 11.46], [2.565, 7.448, 7.545], [6.176, 3.854, 8.408], [9.25, 2.952, 14.104], [8.969, 13.209, 11.916], [8.173, 1.955, 2.214], [2.423, 11.497, 9.228], [0.143, 0.384, 3.291], [5.032, 9.636, 4.939], [6.488, 13.871, 8.089]], "Se": [[1.706, 10.05, 0.561], [7.185, 2.176, 11.649], [9.731, 4.945, 3.202], [2.385, 4.138, 4.296], [7.28, 6.141, 0.24], [4.465, 0.194, 2.851], [1.391, 1.585, 11.258], [6.848, 10.237, 6.83], [11.561, 10.53, 9.882], [14.291, 2.641, 0.387], [12.168, 1.001, 2.343], [6.056, 10.78, 2.854], [0.591, 11.043, 11.165], [3.796, 7.368, 2.713], [6.124, 13.624, 14.022], [11.466, 11.774, 3.541], [12.459, 1.084, 7.04], [8.598, 7.191, 5.718], [12.67, 7.644, 4.196], [4.797, 6.632, 6.46], [6.016, 4.262, 4.11], [6.928, 1.188, 5.717], [2.203, 13.724, 13.883], [4.581, 2.851, 0.02], [6.448, 11.966, 10.012], [1.063, 6.584, 10.364], [11.909, 1.819, 11.63], [0.448, 6.333, 0.562], [4.192, 6.832, 13.045], [4.173, 0.854, 8.964], [9.819, 2.303, 8.806], [8.919, 13.832, 1.925], [13.085, 4.004, 4.152], [4.339, 10.75, 12.851], [8.521, 10.337, 0.748], [13.074, 11.979, 14.285]]}}, "run_times": ["melt and quench on a learned NEP in LAMMPS, and an anneal on PET-MAD-S 1.6, 6 runs (98 to 102 atoms): 891 to 1,330 s each on 4 vCPUs (AMD EPYC).", "r²SCAN+rVV10 relaxation in VASP, 6 runs (98 to 102 atoms): 448 to 1,198 s each on 16 vCPUs (AMD EPYC, Intel Xeon).", "r²SCAN response to a field in VASP, 2 runs (98 to 102 atoms): 2,824 to 4,883 s each on 16 vCPUs (AMD EPYC).", "r²SCAN+rVV10 force constants in VASP (98 atoms): 508 s on 16 vCPUs (Intel Xeon).", "r²SCAN+rVV10 elastic constants in VASP, 6 runs (98 to 102 atoms): 955 to 1,389 s each on 16 vCPUs (AMD EPYC, Intel Xeon).", "HSE06 levels in VASP, 4 runs (98 to 102 atoms): 151 to 291 s each on 16 vCPUs (AMD EPYC, Intel Xeon).", "r²SCAN optical spectrum in VASP, 4 runs (98 to 102 atoms): 390 to 715 s each on 16 vCPUs (AMD EPYC, Intel Xeon).", "r²SCAN response to a field in VASP, with no result, 2 runs: 47 to 8,521 s each on 16 vCPUs (AMD EPYC, Intel Xeon)."]}